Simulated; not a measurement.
{"formula": "Mg2AgAl", "space_group": "Pmmm", "property": "plasma frequency and Fermi velocity", "method": {"name": "r²SCAN", "program": "The DFT code and BoltzTraP2 26.3.1", "known_error": "In our tests on 28 metals, its plasma frequencies missed the measured ones by 13% in the median and were mostly too high, most of all in the magnets Fe and FeSn, at 1.7 and 2.6 times the measured."}, "notes": ["BoltzTraP2 interpolated the bands from 3000 irreducible k-points. The sums over the Fermi surface are at 300 K, without spin–orbit coupling. The plasma frequency is Drude's, unscreened. All electrons are taken to have one mean free path λ, which isn't calculated. Correlations that make electrons heavier are left out."], "values": {"plasma_frequency_eV": 7.67, "rms_fermi_velocity_1e5_m_per_s": 11.5, "resistivity_times_mean_free_path_1e-16_ohm_m2": 10.0, "lowest_plasma_frequency_eV": 7.23, "highest_plasma_frequency_eV": 8.46, "resistivity_times_mean_free_path_along_best_axis_1e-16_ohm_m2": 8.34, "resistivity_times_mean_free_path_along_worst_axis_1e-16_ohm_m2": 11.2}, "structure": {"cell": {"a": 3.175, "b": 3.777, "c": 6.169}, "sites": [["Mg", "2q", 0, 0, 0.244], ["Ag", "1f", 0.5, 0.5, 0], ["Al", "1h", 0.5, 0.5, 0.5]], "relaxed_in": "r²SCAN", "starting_structure": "a calculated one from the Alexandria database"}, "ground_state": {"method": "r²SCAN", "program": "dft", "energy_above_hull_meV_per_atom": 67, "magnetic_order": "none"}, "notes_on_the_results": {"notes": ["The plasma frequency is 8.46 eV along b, 7.25 along a and 7.23 along c, with a root mean square of 7.67. On their own k-mesh, these sums have 0.32 states per eV and atom at the Fermi level.", "The resistivity times λ is 8.34 × 10⁻¹⁶ Ω m² along b, 11.0 along a and 11.2 along c, with a harmonic mean of 10.0.", "The remaining notes are on the crystal's structure and ground state.", "Another structure of this formula, one from Alexandria in space group Cmcm, lies 51 meV per atom below the crystal."]}, "run_times": {"this_property": ["r²SCAN single point with band energies, 5 runs (4 atoms, 600 k-points): from 8 s (bands at 180 k-points) to 16 s (bands at 320 k-points) on 4 vCPUs (Intel Xeon), summing to 63 s.", "r²SCAN single point with band energies, 3 runs (4 atoms, 600 k-points): from 8 s to 12 s (both of those: bands at 1,500 k-points) on 16 vCPUs (Intel Xeon), summing to 30 s.", "BoltzTraP2, band interpolation and Boltzmann transport, 4 runs (4 atoms, 5 bands): from 7 s (180 irreducible k-points) to 54 s (3,000 irreducible k-points) on 4 vCPUs (AMD EPYC), summing to 81 s.", "Together these used 18 vCPU-minutes."]}}